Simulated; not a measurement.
{"formula": "Ba2CuAu6Si", "space_group": "R-3m", "property": "orbital make-up of the electronic states", "method": {"name": "r²SCAN, with Löwdin's projections of the states", "program": "our DFT code", "known_error": "In our tests on 61 crystals, our DFT code and VASP agreed within 0.05 eV on a centre and 1 point on a share nine times in ten, but another choice of orbitals often changes a share by 10 to 60% of itself, and typically moves a centre by 0.1 eV, or by 0.3 for an early metal's d and 0.7 for a metal's p."}, "notes": ["Our DFT code projects the states on free atoms' orbitals, made orthogonal by Löwdin's method, and our own script averages over energy, so counts and shares are approximate.", "A shell's centre is the mean energy of the middle 80% of its filled states, over all its element's atoms, and its marks are the means around their 10% and 90% points. Its count includes its share of the bonds, so a formally empty shell has one too.", "Energies are from the Fermi level, and states are counted down to −12 eV, or −17 for Ba 5p and Si 3p. A shell may have gaps between its marks, so its centre is a mean and needn't be a level. Weight in a distant band can pull a mark far out, and the centre too.", "Densities of states are of both spins, and are converged to about 5%, except beside narrow peaks and in dips. Those at the Fermi level are averaged over about 0.1 eV, so beside a steep edge they take in its tail.", "The empty d shell of Ba is projected on for the shares, and not for the counts.", "The d shell of Ba is wide enough to take in part of the neighbours' states, so its weight at the Fermi level can be too high.", "These states are calculated without spin–orbit coupling, which would split Au 5d and Ba 5p."], "caution": "Some of these results are doubtful; see the notes after them.", "values": {"filled_shells": {"Ba 5p": {"electrons_per_atom": 6.0, "centre_eV": -14.18, "lower_mark_eV": -14.3, "upper_mark_eV": -14.0}, "Cu 3d": {"electrons_per_atom": 9.8, "centre_eV": -2.82, "lower_mark_eV": -4.7, "upper_mark_eV": -2.2}, "Au 5d": {"electrons_per_atom": 9.7, "centre_eV": -4.8, "lower_mark_eV": -6.2, "upper_mark_eV": -3.4}, "Si 3p": {"electrons_per_atom": 3.3, "centre_eV": -4.27, "lower_mark_eV": -7.5, "upper_mark_eV": -1.0}}, "states_at_the_fermi_level_per_eV_per_atom": 0.44, "mean_states_per_eV_per_atom_in_ranges_from_the_fermi_level": {"−1.5 to 0 eV": 0.27, "−0.3 to 0 eV": 0.37, "0 to 0.3 eV": 0.44, "0 to 1.5 eV": 0.46}, "shares_at_the_fermi_level_percent": {"Ba 5d": 28, "Au 5d": 10, "Si 3p": 9, "Cu 3d": 3, "the rest": 50}, "states_at_the_fermi_level_per_eV_per_atom_of_its_element": {"Ba 5d": 0.61, "Cu 3d": 0.14, "Au 5d": 0.075, "Si 3p": 0.37}}, "structure": {"cell": {"a": 6.716, "c": 17.973}, "sites": [["Ba", "6c", 0, 0, 0.2826], ["Cu", "3a", 0, 0, 0], ["Au", "18h", 0.143, 0.857, 0.1078], ["Si", "3b", 0, 0, 0.5]], "relaxed_in": "r²SCAN", "starting_structure": "a calculated one from the Alexandria database"}, "ground_state": {"method": "r²SCAN", "program": "our DFT code", "energy_above_hull_meV_per_atom": 33, "magnetic_order": "none"}, "notes_on_the_results": {"notes": ["Within 1.5 eV of the Fermi level the density of states, per eV and atom and averaged over about 0.1 eV, is highest (0.66) at +1.15 eV. Within 1.5 eV of the Fermi level it is lowest (0.13) at −1.00 eV.", "The rest of the states lies in shells that aren't named, such as most elements' outer s, or in no orbital, as between the atoms. At the Fermi level it is so large that the named shells are a poor description. Most metals' empty p shells aren't projected on, so their neighbours' counts and shares take in part of that weight.", "The remaining notes are on the crystal's structure and ground state.", "The crystal's relaxation began in space group C2/m with 10 atoms in the primitive cell, and ended within 0.03 Å of the higher symmetry of space group R-3m."]}, "run_times": {"this_property": ["Our DFT code, r²SCAN single point with density of states, 2 runs (10 atoms, 294 k-points, 1,584-point k-mesh for the density of states): 45 to 53 s each on 16 vCPUs (AMD EPYC).", "Of these, the runs added for the analysis of the shells (methods run: r²SCAN) used 14 vCPU-minutes.", "Of these, the runs added for the analysis of the Fermi level (methods run: r²SCAN) used 12 vCPU-minutes.", "A calculation may also rest on runs that weren't added for it."]}}